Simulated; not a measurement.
{"formula": "KSnVCl6", "space_group": "P312", "property": "effective masses", "method": {"name": "r²SCAN+U+rVV10 without spin–orbit coupling or phonons, as the bare bands' conductivity masses, averaged over each edge's carriers at 300 K", "program": "The DFT code and BoltzTraP2 26.3.1"}, "notes": ["A carrier's mass is the harmonic mean over directions.", "The distance to the next band is the least at one k-point, among the states within 0.1 eV of the edge.", "A density-of-states mass is that of one band with both spins which would hold as many carriers.", "Spin–orbit coupling on its heavy atoms can change the masses markedly.", "The moments are held in their order, which a real crystal may have lost at 300 K. Another order, even of nearly the same energy, can halve or double a heavy mass.", "These masses can depend strongly on the U, and with the same U two codes differed by a quarter in one of our tests. Real carriers in such a crystal may hop as small polarons, which are left out.", "Coordinates of k are in the reciprocal axes of the conventional cell.", "The remaining notes are on the crystal's structure and ground state.", "In our tests on five chlorides and bromides, the gap in r²SCAN with a U was up to 1.5 eV too narrow.", "r²SCAN+U+rVV10 can choose the wrong magnetic order, or give one to a crystal that really has none."], "caution": "Some of these results are doubtful; see the notes after them.", "structure": {"cell": {"a": 6.876, "c": 6.323}, "sites": [["K", "1a", 0, 0, 0], ["Sn", "1d", "1/3", "2/3", 0.5], ["V", "1f", "2/3", "1/3", 0.5], ["Cl", "6l", 0.3874, 0.0443, 0.7209]], "relaxed_in": "r²SCAN+U+rVV10 (U = 1 eV on V)", "starting_structure": "a calculated one from the Alexandria database"}, "values": {"electron_mass_mₑ": 4.6, "electron_masses_by_direction_mₑ": {"in the ab plane": 4.3, "along c": 5.1}, "electron_density_of_states_mass_mₑ": 4.1, "effective_density_of_conduction_states_at_300_K_per_cm3": 2.1e+20, "conduction_bottom_at": "near k = (0.65, −0.31, 0.03)", "distance_to_the_next_conduction_band_of_its_spin_eV": 1.54, "distance_to_the_conduction_bottom_of_the_other_spin_eV": 1.49, "hole_mass_mₑ": 1.8, "hole_masses_by_direction_mₑ": {"in the ab plane": 1.4, "along c": 3.7}, "hole_density_of_states_mass_mₑ": 1.8, "effective_density_of_valence_states_at_300_K_per_cm3": 6.2e+19, "valence_top_at": "near k = (0.33, 0.31, 0.17)", "distance_to_the_next_valence_band_of_its_spin_eV": 0.76, "distance_to_the_valence_top_of_the_other_spin_eV": 0.51}, "ground_state": {"method": "r²SCAN+U+rVV10", "program": "dft", "energy_above_hull_meV_per_atom": 69, "magnetic_order": "ferromagnetic", "kind_of_order_is_decided_in_this_method": false}, "notes_on_the_results": {"notes": ["The gap of these bands, 0.59 eV, is well under HSE06's, 1.73, but HSE06 can overstate the gaps of such compounds, so either may be the nearer.", "The real crystal may be a metal, without these band edges.", "The remaining notes are on the crystal's structure and ground state.", "The magnetic order is undecided, since the lowest states are too close to rank with confidence.", "The gap depends on the order: in r²SCAN+U+rVV10 and on the same k-points, another state, with opposed spins and no net moment, has a gap that is 0.07 eV wider."], "on_the_method": {"known_error": "We have no test on magnets or on bands as narrow as its electrons', whose masses depend strongly on the functional and the U, and whose real carriers often hop as small polarons."}}, "run_times": {"this_property": ["r²SCAN+U+rVV10 single point with band energies, 5 runs (9 atoms, 150 k-points, spin-polarised): from 8 s (bands at 37 k-points) to 55 s (bands at 130 k-points) on 16 vCPUs, summing to 3.0 min.", "r²SCAN+U+rVV10 single point with band energies (9 atoms, 150 k-points, bands at 2 k-points, spin-polarised): 19 s on 4 vCPUs (AMD EPYC).", "BoltzTraP2, band interpolation and Boltzmann transport (9 atoms, 2 bands, 307 irreducible k-points): 5 s on 4 vCPUs (AMD EPYC).", "Together these used 49 vCPU-minutes."]}}